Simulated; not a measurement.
{"formula": "MgAgSb", "space_group": "F-43m", "property": "lattice thermal conductivity", "of": {"temperature_K": 300}, "method": {"name": "the phonons' Boltzmann equation by relaxation times, with three-phonon and isotope scattering, and wave-like tunnelling between branches, on forces from r²SCAN", "program": "The DFT code and phono3py 4.13, with our own scripts for the force constants", "known_error": "In our tests near 300 K, some in PBEsol, crystals that were too anharmonic for this method or had imaginary modes came out at 0.3 to 4 times the measured value."}, "notes": ["The crystal is taken as perfectly ordered, and any mixing of its elements on one kind of site, as in a solid solution, would usually lower the conductivity, and greatly if their masses differ widely.", "The values leave out spin–orbit coupling.", "The remaining notes are on the crystal's structure and ground state.", "A crystal with this formula and space group has been made, but this one began from another, predicted structure, and needn't have the same arrangement of atoms.", "With spin–orbit coupling a gap in r²SCAN is usually too narrow, so it needn't be nearer the real one than the gap without."], "caution": "Some of these results are doubtful; see the notes after them.", "values": {"conductivity_W_per_m_K": null}, "structure": {"cell": {"a": 6.659}, "sites": [["Mg", "4a", 0, 0, 0], ["Ag", "4b", 0.5, 0.5, 0.5], ["Sb", "4c", 0.25, 0.25, 0.25]], "relaxed_in": "r²SCAN", "starting_structure": "a calculated one from the Open Quantum Materials Database"}, "ground_state": {"method": "r²SCAN", "program": "dft", "energy_above_hull_meV_per_atom": 35, "magnetic_order": "none"}, "notes_on_the_results": {"notes": ["The conductivity isn't settled, since the fitted force constants give imaginary phonons, among them one of 18i cm⁻¹ at X (in the Brillouin zone of F-43m), moving the atoms mostly across the wavevector, with 52% of its kinetic energy on Ag and 41% on Sb, so the crystal may be unstable at 0 K in this method, though the error from the fit or the k-points can be as large in a soft mode.", "With the imaginary modes simply left out, phono3py gives 0.53 W/(m K) at 300 K, as a mean over directions. That is by relaxation times and tunnelling, and without four-phonon scattering. It may be far off, and counts as no value. In our test in DFT, five real crystals with modes of up to 110i cm⁻¹ came out at 0.3 to 1.9 times their measured conductivities.", "Its harmonic spectrum, by frozen waves, leaves it unsettled whether any mode is imaginary. The lowest came out at 6i cm⁻¹ at X.", "The remaining notes are on the crystal's structure and ground state.", "Another structure of this formula, one from the Materials Project in space group F-43m too but with its atoms arranged differently, lies 15 meV per atom below the crystal.", "Another structure of this formula, a measured one (COD 1543081) in space group I-4c2, lies 12 meV per atom below the crystal.", "Without spin–orbit coupling, a narrow gap in r²SCAN of a compound of Sb, Te, Hg or Tl can be too wide as well as too narrow."]}, "run_times": {"this_property": ["Drawing of randomly displaced supercells: 1 s on 4 vCPUs (AMD EPYC).", "r²SCAN single point, 66 runs: from 17 s (18 atoms, 12 k-points) to 60 s (30 atoms, 12 k-points) on 4 vCPUs (Intel Xeon), summing to 37 min.", "r²SCAN single point, 16 runs: from 11 s (27 atoms, 16 k-points) to 34 s (30 atoms, 30 k-points) on 16 vCPUs (Intel Xeon), summing to 5.2 min.", "r²SCAN DFPT permittivity and Born charges with their ground state (3 atoms, 8×8×8 k-mesh, further k-points of its own for the field's response): 37 s on 4 vCPUs (Intel Xeon).", "phono3py, harmonic phonons, after a fit of force constants to given forces (3 atoms, 4,913 q-points): 5 s on 16 vCPUs (Intel Xeon).", "phono3py, phonon Boltzmann transport by relaxation times with three-phonon scattering, after a fit of force constants to given forces (3 atoms, 4,913 q-points): 40 s on 16 vCPUs (Intel Xeon).", "Together these used 4.1 vCPU-hours."]}}